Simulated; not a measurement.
{"formula": "InN", "space_group": "F-43m", "property": "point defect", "of": {"defect": "interstitial In"}, "method": {"name": "r²SCAN supercell at one k-point, searched from several starting structures in PBEsol, relaxed in VASP, given its energies by single points in our DFT code, corrected for its size, and set against HSE06's band edges", "program": "VASP 6.6.1 for the supercells' structures, with our DFT code for their energies, our DFT code for the band edges and the permittivity, and pydefect 0.10.1 for the correction", "known_error": "This sort of defect wasn't checked systematically, but donors' levels deeper than 0.1 eV were 0.4 eV from measured ones on average, and anion vacancies' 0.6 eV; formation energies were 0.5 eV off for Schottky and Frenkel pairs, nearly all in halides, and a like calculation of neutral oxygen vacancies was 0.8 eV off; those tests had no host whose gap r²SCAN closes. All those tests but the oxygen vacancies' had VASP's energies for the supercells, and not our DFT code's. The cells weren't relaxed again in our DFT code, which would usually change the energies only slightly."}, "caution": "Some of these results are doubtful; see the notes after them.", "values": {"host_band_gap_eV": 0.47, "stable_charges": [3, 2, 1, 0], "further_charges_may_be_stable": true, "transition_levels": [{"charges": "+3/+2", "above_valence_band_eV": 0.42, "below_conduction_band_eV": 0.05, "kind": "shallow donor"}, {"charges": "+2/+1", "above_valence_band_eV": 0.45, "below_conduction_band_eV": 0.02, "kind": "shallow donor"}, {"charges": "+1/0", "above_valence_band_eV": 0.46, "below_conduction_band_eV": 0.01, "kind": "shallow donor"}], "formation_energy_with_fermi_level_at_valence_band_top_eV": {"+3": 1.1, "+2": 1.51, "+1": 1.96, "0": 2.42}, "formation_energy_with_fermi_level_in_mid_gap_eV": 1.8, "growth_for_these_energies": {"chemical_potentials_from_elements_at_0_K_eV": {"In": 0.0}, "in_equilibrium_with": ["elemental In"]}}, "structure": {"cell": {"a": 4.999}, "sites": [["In", "4a", 0, 0, 0], ["N", "4c", 0.25, 0.25, 0.25]], "relaxed_in": "r²SCAN", "starting_structure": "a calculated one from the Open Quantum Materials Database"}, "ground_state": {"method": "r²SCAN", "program": "our DFT code", "energy_above_hull_meV_per_atom": 13, "magnetic_order": "none"}, "notes_on_the_results": {"notes": ["Charges from +3 to +1 were calculated, in a supercell of 54 atoms whose images lie 10.6 Å apart. There, at one mean-value k-point, away from Γ, VASP relaxed eight defect structures with PBEsol, and then, with r²SCAN, the best at each charge that the defect held. A relaxation stops, often at its first step in the second functional, once it is predicted to gain under 4 meV more in the first or 8 meV in the second, and that gain is counted. One that runs out of steps may have up to 50 meV left. The size correction (after Kumagai and Oba) uses a static permittivity of 12.7, from our DFT code's perturbation theory with r²SCAN. That functional gives this crystal next to no gap, so the permittivity is a rough one, from a coarse k-mesh that avoids the points of high symmetry, and with the response to a field in HSE06.", "Aligned by the mean electrostatic potential, HSE06's valence-band top lies 0.46 eV below r²SCAN's, and its conduction-band bottom level with r²SCAN's, whose gap is 0.00 eV with the supercell's settings. Since its bands meet or nearly do, r²SCAN's edges needn't be the same states as HSE06's, so whatever rests on them is rough. Unless it is said below, a deep level stays put while those edges move, so its depth changes by that edge's shift.", "The formation energies and levels are from single points in our DFT code with r²SCAN, at the same k-point, on the structures that VASP relaxed: the perfect cell's and the defect's at a charge of +3. The elements' energies are our DFT code's too, as the chemical potentials are. The structures, the spins, the orbitals that decide which states count and the band masses are VASP's. So are r²SCAN's own gap and band edges above.", "The level (+3/+2) is shallow: no deeper state of its electron was found by a search that began in PBEsol, and a hydrogen-like model with a calculated band mass of 0.065 free-electron masses binds it by roughly 0.05 eV. The level (+2/+1) is shallow: no deeper state of its electron was found by a search that began in PBEsol, and a hydrogen-like model with a calculated band mass of 0.065 free-electron masses binds it by roughly 0.022 eV. The level (+1/0) is shallow: no supercell had that charge, and a hydrogen-like model with a calculated band mass of 0.065 free-electron masses binds it by under 0.01 eV.", "At a charge of +3, it has 4 N at 2.13 Å.", "By these energies the crystal can't form from N₂ at 1000 K and 1 bar (−1.03 eV for N), so the growth that needs the least of that gas is taken, whether or not it is the best.", "No run was made at a charge of 0, so a deeper state there isn't ruled out. No run was made at a negative charge, since the search stops where PBEsol shows no level of the defect's own for more electrons, so such a state isn't ruled out.", "The size correction reaches 2.4 eV, so the energy at a charge of +3 is less sure. With so narrow a gap in r²SCAN the bands are far from parabolic, so the band mass is rough, and so is a shallow level's depth. Only the nearest neighbours are listed, so longer bonds may be left out.", "The remaining notes are on the crystal's structure and ground state.", "The crystal lies 13 meV per atom above another structure of this formula, a measured one (COD 1010169) in space group P6_3mc.", "The ground state's bands, in r²SCAN, touch or overlap only slightly, and that functional can close a real gap."]}, "run_times": {"this_property": ["Our DFT code, r²SCAN single point, 4 runs: from 3 s (2 atoms, 7×7×7 k-mesh) to 27 s (55 atoms, 1 k-point, charged cell) on 4 vCPUs, summing to 47 s.", "Our DFT code, HSE06 single point (2 atoms, 8×8×8 k-mesh): 4 s on 16 vCPUs (AMD EPYC).", "Our DFT code, HSE06 single point with band energies (2 atoms, 8×8×8 k-mesh, bands at 2 k-points): 9 s on 16 vCPUs (AMD EPYC).", "Our DFT code, r²SCAN single point with band energies (2 atoms, 8×8×8 k-mesh, bands at 4 k-points): 4 s on 4 vCPUs (AMD EPYC).", "Our DFT code, r²SCAN DFPT permittivity and Born charges with their ground state, stopped by an error (2 atoms, 6×6×6 k-mesh): 2 s on 16 vCPUs (AMD EPYC).", "Our DFT code, HSE06 DFPT permittivity and Born charges with their ground state (2 atoms, 6×6×6 k-mesh): 2.7 min on 16 vCPUs (Intel Xeon).", "Our DFT code, r²SCAN DFPT Γ-point phonons with their ground state (2 atoms, 6×6×6 k-mesh): 13 s on 4 vCPUs (AMD EPYC).", "pydefect, finite-size charge corrections, 9 runs: 2 to 3 s each on 4 vCPUs, summing to 24 s.", "Its runs, timed or not, include those on the perfect crystal, and any on an element, but not those behind its hull of competing phases."]}}